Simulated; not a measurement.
{"formula": "Co3O2F4", "space_group": "P2_1/c", "property": "band gap and magnetic moments under pressure", "method": {"name": "r²SCAN+U (U = 2.3 eV on Co), from cells of slightly less and more volume with the shape and atoms relaxed, at 0 K", "program": "dft", "known_error": "In our tests of r²SCAN on nine mostly stiff crystals without moments, the gap's dE/d ln V was on average 1.0 eV from the measured one and its dE/dP 7 meV per GPa, though a soft crystal's error per GPa can be many times that, and those tests say nothing of a magnet's slopes."}, "notes": ["The remaining notes are on the crystal's structure and ground state.", "In our tests on five chlorides and bromides, the gap in r²SCAN with a U was up to 1.5 eV too narrow. We have tested no fluoride, whose gap may be several eV too narrow.", "r²SCAN+U can choose the wrong magnetic order, or give one to a crystal that really has none."], "structure": {"cell": {"a": 4.547, "b": 4.616, "c": 10.301, "beta": 115.88}, "sites": [["Co", "2a", 0, 0, 0], ["Co", "4e", 0.2872, 0.0374, 0.3265], ["O", "4e", 0.033, 0.1831, 0.8336], ["F", "4e", 0.3029, 0.6865, -0.0004], ["F", "4e", 0.3832, 0.2262, 0.1692]], "relaxed_in": "r²SCAN+U (U = 2.3 eV on Co)", "starting_structure": "a calculated one from the Materials Project"}, "values": {"gap_slope_with_pressure_meV_per_GPa": -17.3, "gap_slope_with_log_volume_eV": 2.4, "least_direct_gap_slope_with_log_volume_eV": 2.49, "log_moment_slope_with_log_volume": 0.25, "hydrostatic_bulk_modulus_GPa": 139}, "ground_state": {"method": "r²SCAN+U", "program": "dft", "energy_above_hull_meV_per_atom": 76, "band_gap_eV": 1.4, "magnetic_order": "antiferromagnetic", "kind_of_order_is_decided_in_this_method": false}, "notes_on_the_results": {"notes": ["With 2% less and more volume (steps of 0.02 in ln V), and the shape and atoms relaxed, in the same magnetic order, the pressure changes by +2.91 and −2.63 GPa, which is a bulk modulus of 139 GPa. Each 1% of volume changes a by 0.46%, b by 0.33% and c by 0.25%, and the angles too.", "The r²SCAN+U gap changes by −48 meV when squeezed and by +48 meV when stretched, so dE/d ln V is 2.40 eV and dE/dP is −17.3 meV per GPa.", "The least direct gap changes by −49 meV when squeezed and by +50 meV when stretched, so its dE/d ln V is 2.49 eV and its dE/dP is −18.0 meV per GPa.", "The integral of the spin density's size, which is 1.08 μB per atom, changes by −0.50% when squeezed and by +0.49% when stretched, so d ln m/d ln V is 0.25."]}, "run_times": {"this_property": ["r²SCAN+U relaxation in a fixed cell, 7 runs (18 atoms, 196 k-points, spin-polarised): from 70 s (4 steps) to 2.6 min (6 steps) on 16 vCPUs (AMD EPYC), summing to 12 min.", "r²SCAN+U single point with band energies, 3 runs (18 atoms, 196 k-points, bands at 88 k-points, spin-polarised): 35 to 39 s each on 16 vCPUs (AMD EPYC), summing to 1.9 min.", "Together these used 3.8 vCPU-hours."]}}